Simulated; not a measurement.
{"formula": "CoSb", "space_group": "P6_3/mmc", "property": "Raman spectrum", "method": {"name": "harmonic modes at Γ, from force constants by displacements in r²SCAN", "program": "The DFT code, with our own scripts for the modes and their symmetries", "known_error": "In our tests on 8 metals, half of 23 measured Raman lines were met within 2.1%, but three were 13 to 15% off."}, "notes": ["The lines' areas aren't calculated.", "The magnetic order has less symmetry than the atoms, and the modes are averaged over its domains, so any splitting that it causes is left out.", "Scattering by magnons is left out.", "The k-points can move a metal's low modes far: in our tests a denser mesh raised one by half in one metal, and made a large imaginary one real in another.", "The values leave out spin–orbit coupling.", "The remaining notes are on the crystal's structure and ground state.", "r²SCAN puts the magnetic metals Cr, Fe and Co too low in energy beside many of their compounds, so one that has been made can seem unstable, most of all where that element is among its competing phases.", "r²SCAN can give a metal moments that are too large, or that the real one lacks, and can choose the wrong order."], "caution": "Some of these results are doubtful; see the notes after them.", "structure": {"cell": {"a": 3.871, "c": 5.158}, "sites": [["Co", "2a", 0, 0, 0], ["Sb", "2c", "1/3", "2/3", 0.25]], "relaxed_in": "r²SCAN", "starting_structure": "a measured one from the Crystallography Open Database"}, "values": {"lines_allowed_by_symmetry": 1, "strongest_line_cm-1": 149, "strongest_line_percent_of_area": null, "strongest_line_efficiency_1e-9_per_cm_per_sr": null, "total_efficiency_1e-9_per_cm_per_sr": null, "lines": [{"frequency_cm-1": 149, "symmetry": "E2g", "kinetic_energy_and_motion": "Sb 100%"}], "optical_modes_by_where_symmetry_allows_them": {"Raman": "E2g", "infrared": "A2u + E1u", "neither Raman nor infrared": "B1g + B2u + E2u"}}, "ground_state": {"method": "r²SCAN", "program": "dft", "energy_above_hull_meV_per_atom": 68, "magnetic_order": "antiferromagnetic"}, "notes_on_the_results": {"notes": ["In r²SCAN the crystal has no gap, so any laser would be in resonance.", "A separate calculation of its harmonic spectrum, by frozen waves, found no imaginary mode at its own wavevectors.", "The remaining notes are on the crystal's structure and ground state.", "In its magnetic order, a distortion strains the crystal by up to 0.3%, which is averaged out in the structure that is given."]}, "run_times": {"this_property": ["r²SCAN finite-difference Γ-point phonons with their ground state (8 atoms, 630 k-points, spin-polarised): 11 min on 16 vCPUs (AMD EPYC)."]}}